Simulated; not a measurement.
{"formula": "La4RhPtBr2", "space_group": "P2/m", "property": "plasma frequency and Fermi velocity", "method": {"name": "r²SCAN+rVV10", "program": "The DFT code and BoltzTraP2 26.3.1", "known_error": "In our tests on 28 metals, its plasma frequencies missed the measured ones by 13% in the median and were mostly too high, most of all in the magnets Fe and FeSn, at 1.7 and 2.6 times the measured."}, "notes": ["BoltzTraP2 interpolated the bands from 1786 irreducible k-points. The sums over the Fermi surface are at 300 K, without spin–orbit coupling. The plasma frequency is Drude's, unscreened. All electrons are taken to have one mean free path λ, which isn't calculated. Correlations that make electrons heavier are left out."], "structure": {"cell": {"a": 7.247, "b": 4.222, "c": 8.163, "beta": 107.04}, "sites": [["La", "2m", 0.2592, 0, 0.8008], ["La", "2n", 0.2308, 0.5, 0.1997], ["Rh", "1a", 0, 0, 0], ["Pt", "1e", 0.5, 0.5, 0], ["Br", "1f", 0, 0.5, 0.5], ["Br", "1g", 0.5, 0, 0.5]], "relaxed_in": "r²SCAN+rVV10", "starting_structure": "a calculated one from the Alexandria database"}, "values": {"plasma_frequency_eV": 2.43, "rms_fermi_velocity_1e5_m_per_s": 3.35, "resistivity_times_mean_free_path_1e-16_ohm_m2": 29.0, "lowest_plasma_frequency_eV": 1.01, "highest_plasma_frequency_eV": 3.1, "resistivity_times_mean_free_path_along_best_axis_1e-16_ohm_m2": 17.6, "resistivity_times_mean_free_path_along_worst_axis_1e-16_ohm_m2": 146}, "ground_state": {"method": "r²SCAN+rVV10", "program": "dft", "energy_above_hull_meV_per_atom": 0, "magnetic_order": "none"}, "notes_on_the_results": {"notes": ["The plasma frequency is 3.10 eV along b, 2.66 along a and 1.01 normal to the ab plane, with a root mean square of 2.43. On their own k-mesh, these sums have 0.60 states per eV and atom at the Fermi level.", "The resistivity times λ is 17.6 × 10⁻¹⁶ Ω m² along b, 25.2 along a and 146 normal to the ab plane, with a harmonic mean of 29.0."]}, "run_times": {"this_property": ["r²SCAN+rVV10 single point with band energies, 7 runs (8 atoms, 200 k-points): from 15 s (bands at 91 k-points) to 3.1 min (bands at 1,786 k-points) on 16 vCPUs (Intel Xeon), summing to 6.3 min.", "BoltzTraP2, band interpolation and Boltzmann transport, 4 runs (8 atoms, 5 bands): from 2 s (91 irreducible k-points) to 14 s (1,786 irreducible k-points) on 4 vCPUs (AMD EPYC), summing to 21 s.", "Together these used 1.7 vCPU-hours."]}}